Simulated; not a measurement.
{"formula": "C6H7N2NaO6", "space_group": "P-1", "property": "orbital make-up of the electronic states", "method": {"name": "r²SCAN+rVV10, with Löwdin's projections of the states", "program": "our DFT code", "known_error": "In our tests on 61 crystals, our DFT code and VASP agreed within 0.05 eV on a centre and 1 point on a share nine times in ten, but another choice of orbitals often changes a share by 10 to 60% of itself, and typically moves a centre by 0.1 eV, or by 0.3 for an early metal's d and 0.7 for a metal's p."}, "notes": ["Our DFT code projects the states on free atoms' orbitals, made orthogonal by Löwdin's method, and our own script averages over energy, so counts and shares are approximate.", "A shell's centre is the mean energy of the middle 80% of its filled states, over all its element's atoms, and its marks are the means around their 10% and 90% points. Its count includes its share of the bonds, so a formally empty shell has one too.", "What a shell has below the lowest energy that is counted, as in the 2s bands of N, O and F, is left out, so its count can be short.", "Energies are from the valence-band top, and states are counted down to −12 eV. A shell may have gaps between its marks, so its centre is a mean and needn't be a level. Weight in a distant band can pull a mark far out, and the centre too.", "The shares of the highest filled and the lowest empty state are means over any states that are degenerate with them. Those within 0.3 eV can differ, since a flatter band nearby can outweigh that state.", "The rest of the states lies in shells that aren't named, such as most elements' outer s, or in no orbital, as between the atoms. Most metals' empty p shells aren't projected on, so their neighbours' counts and shares take in part of that weight.", "The remaining notes are on the crystal's structure and ground state.", "The gap in r²SCAN+rVV10 is typically 20 to 30% too narrow, by our tests."], "structure": {"cell": {"a": 7.494, "b": 7.701, "c": 8.247, "alpha": 70.65, "beta": 71.71, "gamma": 85.95}, "sites": [["Na", "2i", 0.2235, 0.0246, 0.359], ["C", "2i", 0.1444, 0.6463, 0.2567], ["C", "2i", 0.2686, 0.3417, 0.9286], ["C", "2i", 0.3555, 0.6472, 0.1824], ["C", "2i", 0.3594, 0.8769, 0.8796], ["C", "2i", 0.3714, 0.4624, 0.7619], ["C", "2i", 0.4583, 0.7625, 0.0117], ["O", "2i", 0.0443, 0.5131, 0.2893], ["O", "2i", 0.0667, 0.8393, 0.6474], ["O", "2i", 0.0856, 0.7955, 0.2955], ["O", "2i", 0.1911, 0.8306, 0.9166], ["O", "2i", 0.257, 0.2024, 0.54], ["O", "2i", 0.4547, 1.0041, 0.7442], ["N", "2i", 0.3541, 0.2324, 0.042], ["N", "2i", 0.441, 0.5324, 0.2934], ["H", "2i", 0.0605, 0.2114, 0.6416], ["H", "2i", 0.024, 0.7129, 0.6787], ["H", "2i", 0.1091, 0.8443, 0.7478], ["H", "2i", 0.1162, 0.3338, 0.9702], ["H", "2i", 0.3189, 0.3248, 0.4689], ["H", "2i", 0.3021, 0.5557, 0.6718], ["H", "2i", 0.3339, 0.1301, 0.618]], "relaxed_in": "r²SCAN+rVV10", "starting_structure": "a measured one from the Crystallography Open Database"}, "values": {"filled_shells": {"C 2p": {"electrons_per_atom": 2.3, "centre_eV": -5.37, "lower_mark_eV": -9.8, "upper_mark_eV": -1.0}, "O 2p": {"electrons_per_atom": 4.8, "centre_eV": -3.23, "lower_mark_eV": -7.3, "upper_mark_eV": -0.5}, "N 2p": {"electrons_per_atom": 3.4, "centre_eV": -3.69, "lower_mark_eV": -8.3, "upper_mark_eV": -0.7}, "H 1s": {"electrons_per_atom": 0.5, "centre_eV": -6.43, "lower_mark_eV": -9.2, "upper_mark_eV": -3.4}}, "shares_within_0.3_eV_of_the_valence_band_top_percent": {"O 2p": 51, "N 2p": 22, "C 2p": 17, "H 1s": 2, "the rest": 8}, "shares_within_0.3_eV_of_the_conduction_band_bottom_percent": {"N 2p": 51, "C 2p": 39, "O 2p": 6, "the rest": 4}, "shares_of_the_highest_filled_state_percent": {"O 2p": 46, "N 2p": 25, "C 2p": 19, "H 1s": 2, "the rest": 9}, "shares_of_the_lowest_empty_state_percent": {"N 2p": 51, "C 2p": 39, "O 2p": 7, "the rest": 4}}, "ground_state": {"method": "r²SCAN+rVV10", "program": "our DFT code", "energy_above_hull_meV_per_atom": 170, "magnetic_order": "none"}, "notes_on_the_results": {"notes": ["The remaining notes are on the crystal's structure and ground state.", "Its volume ends 5% smaller than in the measured structure from which it began. The calculation leaves out thermal and zero-point expansion."]}, "run_times": {"this_property": ["Our DFT code, r²SCAN+rVV10 single point with density of states (44 atoms, 4×4×4 k-mesh, 8×8×8 k-mesh for the density of states): 1.7 min on 16 vCPUs (AMD EPYC)."]}}